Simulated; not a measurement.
{"formula": "CsV2P5O16", "space_group": "Pc", "property": "Bader charges", "method": {"name": "r²SCAN+U (U = 1 eV on V), with Bader's analysis of the density", "program": "our DFT code", "known_error": "In our tests on over 100 crystals, our DFT code's and VASP's mean charges of an element differed by 0.01 e in the median, and by about 0.3 e at most, in perchlorates, where our DFT code's match a calculation with all the electrons."}, "notes": ["Sites are numbered by element in the order of the structure's list, and are given only where an element's atoms differ by 0.05 e or more.", "A Bader charge is not an oxidation state: in a salt it's usually smaller, and in an alloy it also counts how the atoms share the space.", "Our own script averages the atoms' charges, and gives any maximum of the density on a bond between two like atoms of a non-metal or metalloid to those atoms.", "The remaining notes are on the crystal's structure and ground state.", "In our tests on oxides, the gap in r²SCAN with a U missed measured ones by 0.5 eV on average, and was about as often too wide as too narrow.", "r²SCAN+U can choose the wrong magnetic order, or give one to a crystal that really has none."], "caution": "The crystal's structure or ground state is in some doubt; see the notes after the results.", "values": {"mean_charges_e": {"Cs": 0.94, "V": 2.09, "P": 3.88, "O": -1.53}, "charges_of_unlike_sites_e": {"O1": -1.5, "O2": -1.52, "O3": -1.52, "O4": -1.51, "O5": -1.52, "O6": -1.61, "O7": -1.59, "O8": -1.59, "O9": -1.54, "O10": -1.59, "O11": -1.49, "O12": -1.53, "O13": -1.48, "O14": -1.51, "O15": -1.51, "O16": -1.51}, "mean_basin_volumes_Å3": {"Cs": 37.7, "V": 8.0, "P": 2.8, "O": 16.1}}, "structure": {"cell": {"a": 7.564, "b": 9.461, "c": 10.293, "beta": 112.04}, "sites": [["Cs", "2a", -0.0011, 0.1964, -0.0003], ["V", "2a", 0.076, 0.3685, 0.6095], ["V", "2a", 0.6233, 0.1435, 0.2142], ["P", "2a", 0.3867, 0.1382, 0.6183], ["P", "2a", 0.4313, 0.2935, 0.8743], ["P", "2a", 0.4854, 0.4605, 0.2382], ["P", "2a", 0.7219, 0.127, 0.5488], ["P", "2a", 0.8752, 0.4188, 0.2718], ["O", "2a", 0.1907, 0.199, 0.5516], ["O", "2a", 0.2177, 0.2994, 0.8121], ["O", "2a", 0.315, 0.4785, 0.6241], ["O", "2a", 0.3901, 0.0188, 0.1431], ["O", "2a", 0.4837, 0.3071, 0.2705], ["O", "2a", 0.504, 0.2123, 0.7669], ["O", "2a", 0.5071, 0.1803, 0.5294], ["O", "2a", 0.5194, 0.4479, 0.8783], ["O", "2a", 0.5232, 0.2291, 0.0145], ["O", "2a", 0.668, 0.4962, 0.2038], ["O", "2a", 0.7024, 0.0699, 0.4053], ["O", "2a", 0.7711, 0.0117, 0.6585], ["O", "2a", 0.8449, 0.2603, 0.251], ["O", "2a", 0.8481, 0.2547, 0.596], ["O", "2a", 0.9534, 0.4604, 0.424], ["O", "2a", 0.986, 0.4708, 0.1873]], "relaxed_in": "r²SCAN+U (U = 1 eV on V)", "starting_structure": "a calculated one from the Materials Project"}, "ground_state": {"method": "r²SCAN+U", "program": "our DFT code", "energy_above_hull_meV_per_atom": 0, "magnetic_order": "ferromagnetic", "kind_of_order_is_decided_in_this_method": false}, "notes_on_the_results": {"notes": ["The basins leave out 5% of the cell, where the density is under 0.001 electrons per bohr³.", "The remaining notes are on the crystal's structure and ground state.", "The magnetic order is undecided, since the lowest states are too close to rank with confidence.", "The gap depends on the order: in r²SCAN+U and on the same k-points, another state, with opposed spins and no net moment, has a gap that is 0.09 eV wider."]}, "run_times": {"this_property": ["Our DFT code, r²SCAN+U single point with Bader charges (48 atoms, 72 k-points, spin-polarised): 4.4 min on 16 vCPUs (AMD EPYC)."]}}